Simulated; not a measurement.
{"formula": "SrMg2GaGe", "space_group": "I4mm", "property": "orbital make-up of the electronic states", "method": {"name": "r²SCAN, with Löwdin's projections of the states", "program": "our DFT code", "known_error": "In our tests on 61 crystals, our DFT code and VASP agreed within 0.05 eV on a centre and 1 point on a share nine times in ten, but another choice of orbitals often changes a share by 10 to 60% of itself, and typically moves a centre by 0.1 eV, or by 0.3 for an early metal's d and 0.7 for a metal's p."}, "notes": ["Our DFT code projects the states on free atoms' orbitals, made orthogonal by Löwdin's method, and our own script averages over energy, so counts and shares are approximate.", "A shell's centre is the mean energy of the middle 80% of its filled states, over all its element's atoms, and its marks are the means around their 10% and 90% points. Its count includes its share of the bonds, so a formally empty shell has one too.", "Energies are from the Fermi level, and states are counted down to −17 eV. A shell may have gaps between its marks, so its centre is a mean and needn't be a level. Weight in a distant band can pull a mark far out, and the centre too.", "Densities of states are of both spins, and are converged to about 5%, except beside narrow peaks and in dips. Those at the Fermi level are averaged over about 0.1 eV, so beside a steep edge they take in its tail.", "The rest of the states lies in shells that aren't named, such as most elements' outer s, or in no orbital, as between the atoms. Most metals' empty p shells aren't projected on, so their neighbours' counts and shares take in part of that weight.", "The empty d shell of Sr is projected on for the shares, and not for the counts.", "The d shell of Sr is wide enough to take in part of the neighbours' states, so its weight at the Fermi level can be too high."], "structure": {"cell": {"a": 4.494, "c": 11.655}, "sites": [["Sr", "2a", 0, 0, 0], ["Mg", "4b", 0, 0.5, 0.2467], ["Ga", "2a", 0, 0, 0.3888], ["Ge", "2a", 0, 0, 0.6056]], "relaxed_in": "r²SCAN", "starting_structure": "a calculated one from the Open Quantum Materials Database"}, "values": {"filled_shells": {"Ga 4s": {"electrons_per_atom": 1.5, "centre_eV": -6.37, "lower_mark_eV": -8.9, "upper_mark_eV": -2.7}, "Ga 4p": {"electrons_per_atom": 3.3, "centre_eV": -2.02, "lower_mark_eV": -5.3, "upper_mark_eV": -0.5}, "Ge 4s": {"electrons_per_atom": 1.6, "centre_eV": -8.6, "lower_mark_eV": -9.4, "upper_mark_eV": -4.4}, "Ge 4p": {"electrons_per_atom": 4.0, "centre_eV": -2.34, "lower_mark_eV": -4.7, "upper_mark_eV": -1.0}}, "states_at_the_fermi_level_per_eV_per_atom": 0.26, "mean_states_per_eV_per_atom_in_ranges_from_the_fermi_level": {"−1.5 to 0 eV": 0.43, "−0.3 to 0 eV": 0.24, "0 to 0.3 eV": 0.26, "0 to 1.5 eV": 0.34}, "shares_at_the_fermi_level_percent": {"Ga 4p": 47, "Sr 4d": 20, "Ge 4p": 16, "Ga 4s": 2, "Ge 4s": 1, "the rest": 13}, "states_at_the_fermi_level_per_eV_per_atom_of_its_element": {"Sr 4d": 0.26, "Ga 4s": 0.024, "Ga 4p": 0.6, "Ge 4s": 0.018, "Ge 4p": 0.2}}, "ground_state": {"method": "r²SCAN", "program": "our DFT code", "energy_above_hull_meV_per_atom": 0, "magnetic_order": "none"}, "notes_on_the_results": {"notes": ["Within 1.5 eV of the Fermi level the density of states, per eV and atom and averaged over about 0.1 eV, is highest (0.77) at −1.25 eV. It stays above half of that from −2.63 to −0.88 eV, which reaches beyond those 1.5 eV. Within 1.5 eV of the Fermi level it is lowest (0.23) at −0.25 eV."]}, "run_times": {"this_property": ["Our DFT code, r²SCAN single point with density of states, 2 runs (5 atoms, 9×9×9 k-mesh, 16×16×16 k-mesh for the density of states): 17 to 20 s each on 16 vCPUs (AMD EPYC).", "Of these, the runs added for the analysis of the shells (methods run: r²SCAN) used 4.5 vCPU-minutes.", "Of these, the runs added for the analysis of the Fermi level (methods run: r²SCAN) used 5.3 vCPU-minutes.", "A calculation may also rest on runs that weren't added for it."]}}